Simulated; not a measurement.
{"formula": "Li4PbO4", "space_group": "Cmcm", "property": "Bader charges", "method": {"name": "r²SCAN, with Bader's analysis of the density", "program": "our DFT code", "known_error": "In our tests on over 100 crystals, our DFT code's and VASP's mean charges of an element differed by 0.01 e in the median, and by about 0.3 e at most, in perchlorates, where our DFT code's match a calculation with all the electrons."}, "notes": ["A Bader charge is not an oxidation state: in a salt it's usually smaller, and in an alloy it also counts how the atoms share the space.", "Our own script averages the atoms' charges, and gives any maximum of the density on a bond between two like atoms of a non-metal or metalloid to those atoms.", "The values leave out spin–orbit coupling.", "The remaining notes are on the crystal's structure and ground state.", "The gap in r²SCAN is typically 20 to 30% too narrow, by our tests."], "structure": {"cell": {"a": 8.325, "b": 7.177, "c": 6.54}, "sites": [["Li", "8e", 0.1537, 0, 0], ["Li", "8g", 0.146, 0.2569, 0.25], ["Pb", "4c", 0, 0.6434, 0.25], ["O", "8f", 0, 0.2071, 0.0219], ["O", "8g", 0.2245, 0.5155, 0.25]], "relaxed_in": "r²SCAN", "starting_structure": "a measured one from the Crystallography Open Database"}, "values": {"mean_charges_e": {"Li": 0.89, "Pb": 1.9, "O": -1.36}, "mean_basin_volumes_Å3": {"Li": 3.0, "Pb": 17.4, "O": 17.1}}, "ground_state": {"method": "r²SCAN", "program": "our DFT code", "energy_above_hull_meV_per_atom": 0, "magnetic_order": "none"}, "run_times": {"this_property": ["Our DFT code, r²SCAN single point with Bader charges (18 atoms, 192 k-points): 13 s on 4 vCPUs (AMD EPYC)."]}}